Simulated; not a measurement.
{"material": "rutile TiO₂ with 2 La for Ti and 1 O vacancy in 8 formula units, in the lowest arrangement found, as a (101) film clamped to the lattice of MoO₂", "wanted": "its permittivity, soft modes and gap, as a capacitor's dielectric", "series": ["rutile TiO₂ with 2 M for Ti and 1 O vacancy in 8 formula units, in the lowest arrangement found, as a (101) film clamped to the lattice of MoO₂: M changes", "rutile TiO₂ with 2 La for Ti and 1 O vacancy in 8 formula units, in the lowest arrangement found, as a (hkl) film clamped to the lattice of MoO₂: the film's plane changes", "rutile TiO₂ with 2 La for Ti and 1 O vacancy in 8 formula units, in the lowest arrangement found, as a (101) film clamped to the lattice of an electrode: the electrode changes"], "method": "Plane-wave PAW DFT in VASP 6.6.1 (a patched build, r10), at 0 K and without spin, in a neutral periodic cell, Ti₆La₂O₁₅. It has a cutoff of 600 eV, mostly the GW potentials, a correction for Pulay stress, and 16 k-points, moved a quarter of a step off Γ. The learned potential PET-MAD relaxed all 16 distinct arrangements of the added and missing atoms, and the film keeps the stress-free cell's. It then searched for distortions from 33 shaken starts, and PBEsol relaxed its lowest minimum. The arrangements had two searches, of which the second and longer favoured symmetric ones, and replaced the first only if PBEsol put it 3 meV per formula unit lower. Each functional relaxed the atoms and the lattice itself, and went on downhill wherever a vibration at Γ was unstable, alone or with a strain, whose stiffness was taken from the learned potential. So only distortions with this cell's period were tried. The film is a bulk cell with no surfaces, which can stretch and shear out of its plane. Its strain is counted from the stress-free cell's lattice in the same functional, with the shear that its dopants' order gives it, and is positive in tension. The electrode gives only its lattice, which is relaxed in that functional without spin, in a cell that lets its Mo atoms pair. The misfit is between the two crystals' lattices, each averaged to its ideal phase's symmetry. Force constants are by central differences: along all 66 directions in PBEsol, and along the soft and polar ones (16 in r²SCAN+rVV10 and 18 in the LDA) in the others, with PBEsol's between the rest. Optical permittivities and Born charges are by perturbation theory, which VASP doesn't have for meta-GGAs. So each permittivity that is labelled r²SCAN+rVV10 has that functional's structure and forces, but PBEsol's optical part and Born charges on that structure. For fields of 1 MV/cm, the atoms are relaxed at fixed strain under the field's forces on their zero-field Born charges, with the symmetry that the field leaves. Gaps are on a finer mesh through Γ. A hybrid's is for the r²SCAN+rVV10 structure, as PBEsol's gap there plus the hybrid's change from it on a coarse mesh. The dielectric-dependent hybrid is PBE0 with its share of exact exchange set to 1 over PBEsol's mean optical permittivity there.", "definitions": "Permittivities are relative and at fixed strain, for one domain with classical ions at 0 K, and have no part from moving walls, hopping defects or carriers. a, b and c are the conventional axes of the ideal rutile structure, as this cell deforms them. Where it shears them, values along a, b and c are along the three perpendicular directions that lie nearest to them. A mean is a third of the trace. A numerical range is for every force constant being 0.1 eV/Å² stiffer or softer, and a permittivity is given as over a value where a direction that carries a dipole is too flat to resolve. The permittivity between two fields is the change in electric displacement over the change in field, each applied to the relaxed cell. An axis's soft mode is the lowest transverse vibration that gives at least a tenth of the ions' permittivity along it, or else the one that gives most. Where several give about a tenth, a slight change in the forces can change which that is. Even with no strain, a film's plane can split equal vibrations, and so their share. A negative frequency is an imaginary one. A polar distortion is one that allows a polarisation which the ions on their ideal sites wouldn't, and may be only a dopant's off-centring. Shifts are from the nearest ideal sites, less the anions' mean shift. Their polarisation has no part from the electrons, and includes that of the atoms that move around a dopant or vacancy, which isn't ferroelectricity. Space groups hold within 0.012 Å, and coordinations are Hoppe's effective ones. A cell's framework is the bonds of the cations on Ti's sites, up to 1.3 times each one's mean length. The cell counts as its phase while it keeps most of the ideal framework's bonds, gains few others, and keeps roughly its shape, so it may be tilted, distorted, or rebuilt around a dopant.", "known_errors": ["Against measurements, where the first method is judged by marks that were set beforehand. In these checks alone, a cell with any polar distortion counts as having a 1/ε of 0, since none of the measured crystals is ferroelectric.", "1/ε of rutile, anatase, SnO₂ and GeO₂ at room temperature, in r²SCAN+rVV10, PBEsol and the LDA: 7 values are off by a mean 27%, 31% and 21%, or with signs −23%, −31% and −19% (mark 20%). That misses.", "1/ε of rutile, titanates and BaZrO₃ under 50 K, in r²SCAN+rVV10, PBEsol and the LDA: 6 values are off by a mean 32%, 49% and 31%, or with signs −27%, −49% and −2.7% (mark 20%). That misses.", "1/ε between undoped oxides or their axes, in r²SCAN+rVV10, PBEsol and the LDA: 20 changes are off by 23%, 24% and 26% of their mean size (mark 50%); the sign is right in 20, 20 and 20 of 20 (mark 80%). That passes. Scored again afterwards, with each polar cell's own permittivity: 20 changes are off by 24%, 26% and 26% of their mean size; the sign is right in 20, 19 and 20 of 20.", "1/ε with doping or alloying, in rutile, perovskites and MgO, where Al in rutile has only a sign, in r²SCAN+rVV10, PBEsol and the LDA: 7 changes are off by 132%, 122% and 136% of their mean size (mark 50%); the sign is right in 8, 5 and 7 of 10 (mark 80%). That misses. Scored again afterwards, with each polar cell's own permittivity: 7 changes are off by 62%, 72% and 63% of their mean size; the sign is right in 8, 6 and 7 of 10.", "Anatase's soft mode under strain, with no measurement on strained rutile, in r²SCAN+rVV10, PBEsol and the LDA: 3 changes are off by 113%, 121% and 62% of their mean size (mark 50%); the sign is right in 3, 3 and 3 of 3 (mark 100%). That misses.", "SrTiO₃'s permittivity between ±1 MV/cm at room temperature, from a fit that is probably extrapolated, and which of two directions in rutile a field lowers more, in r²SCAN+rVV10, PBEsol and the LDA: 1 value is off by 39%, 54% and 17%, or with signs 39%, 54% and 17% (mark 30%); the sign is right in 1, 1 and 1 of 1 (mark 100%). That misses.", "Undoped oxides' soft modes at room temperature, in r²SCAN+rVV10, PBEsol and the LDA: 11 values are off by a mean 17%, 27% and 15%, or with signs −14%, −27% and −9% (mark 15%). That misses.", "Lattice constants from rutile to RuO₂, IrO₂ and SnO₂, in r²SCAN+rVV10, PBEsol and the LDA: 6 changes are off by 10%, 17% and 16% of their mean size (mark 20%); the sign is right in 6, 6 and 6 of 6 (mark 100%). That passes.", "Undoped oxides' lattice constants at room temperature, in r²SCAN+rVV10, PBEsol and the LDA: 12 values are off by a mean 0.2%, 0.3% and 1.2%, or with signs −0.2%, −0.3% and −1.2% (mark 0.5%). That passes.", "Undoped oxides' optical permittivity, which for the first method is PBEsol's on its structure, in r²SCAN+rVV10, PBEsol and the LDA: 7 values are off by a mean 15%, 16% and 15%, or with signs 15%, 16% and 15% (mark 10%). That misses.", "Undoped oxides' gaps, mostly optical ones, in HSE06, the dielectric-dependent hybrid, r²SCAN+rVV10, PBEsol and the LDA: 18 values are off by a mean 8%, 6%, 29%, 42% and 40%, or with signs −2.6%, 3.0%, −29%, −42% and −40% (mark 10%); 11 changes are off by 38%, 20%, 38%, 48% and 43% of their mean size (mark 50%); the sign is right in 10, 11, 10, 9 and 10 of 11 (mark 80%). That passes.", "Undoped rutile TiO₂ is much too soft here. Its permittivity in r²SCAN+rVV10 is about 270 along a and 440 along c, against a measured 90 and 167 at room temperature, and 115 and 251 at 4 K (Samara and Peercy). So it probably turns polar too readily with strain or dopants. In PBEsol even the stress-free crystal distorts, by its vibration at (½, ½, ¼), which the real one doesn't.", "A ferroelectric cell's permittivity is that of one frozen domain. So a dopant or strain that makes it more polar can lower it here, and yet raise it at room temperature, by bringing the Curie point nearer. No such permittivity has a check against measurements.", "A finer k-mesh moved a soft mode's force constant by up to 0.1 eV/Å² in rutile, anatase and SrTiO₃, which is about 3% of a permittivity of 100, and 30% of one of 1,000. Equivalent axes can differ by as much. Four cases were repeated whole on finer meshes, which moved their gaps by under 1%.", "In the first 63 repeats in Quantum ESPRESSO, with other potentials, PBEsol's 1/ε differed by a median 3%. Soft crystals differed more: KTaO₃'s permittivity was about 330 here and 2,500 there, and BaO's 109 and 75.", "A doped cell is one arrangement, and not an average over them. So the arrangement, and the cell's shape, can decide the sign of a change, and of a trend with the share.", "The learned potential slightly favours polar forms. Of the first 135 cells that were searched again from another seed, two ended lower, by 1 and 4 meV per formula unit. "], "doubts": ["Some of these results are doubtful; see the notes after them."], "static_permittivity_normal_to_the_film": {"r²SCAN+rVV10": 30.6, "PBEsol": 32.2, "LDA": 27.3}, "static_permittivity_along_a_b_c": {"r²SCAN+rVV10": [21.5, 20.3, 27.6], "PBEsol": [22.5, 21.0, 29.1], "LDA": [20.7, 20.0, 24.9]}, "mean_static_permittivity": {"r²SCAN+rVV10": 23.2, "PBEsol": 24.2, "LDA": 21.8}, "principal_static_permittivities": {"r²SCAN+rVV10": [14.7, 23.7, 31.1], "PBEsol": [16.1, 24.0, 32.6], "LDA": [14.7, 22.7, 28.2]}, "optical_permittivity_along_a_b_c": {"PBEsol on the r²SCAN+rVV10 structure": [5.07, 5.09, 5.46], "PBEsol": [5.07, 5.06, 5.41], "LDA": [5.14, 5.15, 5.52]}, "normal to the film": {"static_permittivity's_numerical_range": {"r²SCAN+rVV10": [29.9, 31.4], "PBEsol": [31.3, 33.3], "LDA": [26.9, 27.9]}, "permittivity_between_fields_of_±1_MV_per_cm": {"r²SCAN+rVV10": 30.6, "PBEsol": 32.2, "LDA": 27.2}, "polarisation_gained_in_each_field_uC_per_cm2": {"r²SCAN+rVV10": [2.62, 2.62], "PBEsol": [2.77, 2.75], "LDA": [2.32, 2.32]}, "energy_stored_in_each_field_J_per_cm3": {"r²SCAN+rVV10": [1.31, 1.31], "PBEsol": [1.38, 1.37], "LDA": [1.16, 1.16]}}, "soft_mode_along_a_b_c_per_cm": {"r²SCAN+rVV10": [164, 105, 310], "PBEsol": [154, 212, 100], "LDA": [162, 105, 154]}, "its_share_of_the_ions'_permittivity": {"r²SCAN+rVV10": [0.21, 0.1, 0.12], "PBEsol": [0.16, 0.1, 0.13], "LDA": [0.15, 0.11, 0.08]}, "the_cell's_lowest_and_highest_optical_vibration_per_cm": {"PBEsol": [58, 853]}, "gap_eV": {"r²SCAN+rVV10": 3.24, "PBEsol": 2.85, "LDA": 2.8, "HSE06": 4.48, "dielectric-dependent hybrid": 4.67}, "dielectric-dependent_hybrid's_share_of_exact_exchange": 0.192, "space_group": {"r²SCAN+rVV10": "P1, whose arrangement is itself polar", "PBEsol": "P1, whose arrangement is itself polar", "LDA": "P1, whose arrangement is itself polar"}, "a_b_c_A": {"r²SCAN+rVV10": [4.931, 4.862, 3.18], "PBEsol": [4.963, 4.888, 3.15], "LDA": [4.896, 4.827, 3.137]}, "angles_deg": {"r²SCAN+rVV10": [86.1, 82.0, 78.2], "PBEsol": [86.7, 81.7, 76.7], "LDA": [86.3, 82.2, 77.9]}, "volume_per_formula_unit_A3": {"r²SCAN+rVV10": 36.92, "PBEsol": 36.8, "LDA": 35.9}, "mean_polar_shift_of_Ti_along_a_b_c_A": {"r²SCAN+rVV10": [0.0, -0.003, 0.069], "PBEsol": [-0.002, 0.001, 0.06], "LDA": [0.001, -0.005, 0.062]}, "polarisation_of_the_ions'_shifts_by_formal_charges_uC_per_cm2": {"r²SCAN+rVV10": 10.9, "PBEsol": 10.0, "LDA": 10.6}, "as_a_film": {"normal_along_a_b_c": [0.52, -0.08, 0.85], "electrode's_a_c_A": {"r²SCAN+rVV10": [4.848, 2.781], "PBEsol": [4.846, 2.773], "LDA": [4.814, 2.758]}, "strain_of_a_c_that_sets_the_plane_percent": {"r²SCAN+rVV10": [-2.82, -9.96], "PBEsol": [-4.26, -7.9], "LDA": [-2.96, -9.04]}, "mean_stress_in_the_plane_GPa": {"r²SCAN+rVV10": -6.2, "PBEsol": -6.9, "LDA": -6.2}, "energy_over_the_stress-free_cell_meV_per_formula_unit": {"r²SCAN+rVV10": 58.3, "PBEsol": 84.6, "LDA": 58.1}}, "what_explains_them_in_r²SCAN+rVV10": {"by_element": {"Ti": {"mean_bond_A": 1.879, "shortest_bond_A": 1.72, "coordination": 4.7, "largest_shift_A": 0.79, "mean_PBEsol_born_charge_along_a_b_c_e": [4.71, 4.74, 5.36]}, "La": {"mean_bond_A": 2.422, "shortest_bond_A": 2.311, "coordination": 6.4, "largest_shift_A": 0.67, "mean_PBEsol_born_charge_along_a_b_c_e": [4.35, 4.35, 4.74]}, "O": {"largest_shift_A": 0.94, "mean_PBEsol_born_charge_along_a_b_c_e": [-2.47, -2.48, -2.78]}}, "framework's_bonds": {"ideal": 45, "lost": 3, "new": 4}, "cations_on_the_sites_beside_each_anion_vacancy": ["La Ti Ti"], "valence_edge": {"over_the_mean_potential_at_the_oxygen_cores_eV": 122.24, "elements'_shares": {"O": 0.96}}, "conduction_edge": {"over_the_mean_potential_at_the_oxygen_cores_eV": 125.48, "elements'_shares": {"Ti": 0.9, "O": 0.08}}}, "changes": {"from": "rutile TiO₂ with 2 La for Ti and 1 O vacancy in 8 formula units, in the lowest arrangement found, stress-free", "1000 over the mean static permittivity": {"r²SCAN+rVV10": 1.1, "PBEsol": 4.5, "LDA": 2.1, "methods_agree_on_the_sign": "yes"}, "the gap, in eV": {"r²SCAN+rVV10": 0.17, "PBEsol": 0.2, "LDA": 0.15, "HSE06": 0.16, "dielectric-dependent hybrid": 0.13, "methods_agree_on_the_sign": "yes"}}, "second_code": {"method": "PBEsol in Quantum ESPRESSO 7.5, with PseudoDojo's norm-conserving potentials at 100 Ry, on VASP's PBEsol structure and k-points. It has its own optical permittivity, Born charges and forces, with the ions free only along VASP's responses to fields. A negative inverse means that this structure is unstable there.", "1000_over_each_principal_static_permittivity": {"VASP": [30.7, 41.8, 62.1], "Quantum ESPRESSO": [30.9, 42.2, 62.5]}, "mean_optical_permittivity": {"VASP": 5.18, "Quantum ESPRESSO": 5.14}, "its_pressure_less_VASP's_GPa": -0.4}, "a_further_search": "A search three times as long as the first, from another seed, ended no more than 0.5 meV per formula unit lower in PBEsol.", "r²SCAN+rVV10_structure": {"cell_A": [[5.382, 5.316, 0.741], [4.37, -4.347, 0.359], [-5.036, -0.656, -6.905]], "fractional_positions": {"Ti": "0.4300 0.8889 0.7841; 0.1248 0.6398 0.2633; 0.7993 0.3468 0.6870; 0.1634 0.2687 0.5237; 0.6298 0.1019 0.2184; 0.5824 0.4756 0.9787", "La": "0.0815 0.0640 0.0453; 0.6451 0.7036 0.4482", "O": "0.3428 0.1793 0.7528; 0.3976 0.5591 0.7487; 0.4033 0.7886 0.5344; 0.0894 0.4052 0.3372; 0.1105 0.9649 0.3095; 0.2420 0.5136 0.1336; 0.8875 0.0880 0.7257; 0.8834 0.6648 0.7660; 0.5411 0.2247 0.4120; 0.9220 0.2755 0.5138; 0.6458 0.3838 0.1855; 0.3465 0.9664 0.9763; 0.7040 0.9961 0.9920; 0.6620 0.7921 0.2002; 0.8109 0.4587 0.9636"}}, "notes_on_the_results": {"doubts": ["From some starts the learned potential relaxed the rutile cell into another structure, which it put about 123 meV per formula unit lower, so that cell is probably only metastable.", "The rutile cell is partly rebuilt, since its framework has 4 bonds that the ideal phase lacks.", "The dopants have one of several orientations to the film, the same at every strain. In the stress-free cell, PBEsol's permittivity is 33.2 normal to this plane, and 29.1 to 33.7 over the planes that are equivalent without dopants or distortions.", "Since the film keeps the shear of its dopants' order, lengths in its plane differ by up to 8.3% in r²SCAN+rVV10 from those of an unsheared film on that electrode, whose permittivity could differ by tens of percent."]}, "run_times": ["a search with the learned potential PET-MAD, 4 runs (12 to 23 atoms): 35 to 263 s each on 16 vCPUs (AMD EPYC).", "a search with the learned potential PET-MAD (23 atoms): 146 s on 32 vCPUs (Intel Xeon).", "PBEsol permittivity and Born charges by perturbation theory in Quantum ESPRESSO (23 atoms): 4,696 s on 16 vCPUs (AMD EPYC).", "PBEsol forces on displaced atoms in Quantum ESPRESSO, 3 runs (23 atoms): 740 to 1,352 s each on 16 vCPUs (AMD EPYC, Intel Xeon).", "a relaxation with the learned potential PET-MAD, 2 runs (23 atoms): 42 to 67 s each on 8 vCPUs (Intel Xeon)."]}